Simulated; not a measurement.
{"formula": "Cd2Ge2AsP3", "space_group": "C2", "property": "surface energy and band edges", "of": {"face": "(0 0 1)", "terminations": ["As, with Cd at 0.67 Å beneath it as cut", "Cd, with P at 0.80 Å beneath it as cut"]}, "method": {"name": "r²SCAN on a slab", "program": "dft"}, "notes": ["The cut breaks 5.6 Cd–P (2.58 Å), 2.8 Cd–As (2.64 Å) and 2.8 Ge–As (2.43 Å) bonds per nm², for the two new faces together.", "The slab's two sides differ, so its energy and stress are their means, and any pair of numbers is in the order of the terminations.", "The slab is bare and stoichiometric. A learned potential (PET-OMat) chose its cut."], "caution": "Some of these results are doubtful; see the notes after them.", "values": {"mean_surface_energy_J_per_m2": null, "ionisation_energy_eV": null, "electron_affinity_eV": null}, "structure": {"cell": {"a": 12.357, "b": 5.797, "c": 5.834, "beta": 117.71}, "sites": [["Cd", "4c", 0.1293, 0, 0.8706], ["Ge", "4c", 0.1266, 0.4874, 0.3812], ["As", "2a", 0, 0.7151, 0], ["P", "2b", 0, 0.2738, 0.5], ["P", "4c", 0.2495, 0.2395, 0.2846]], "relaxed_in": "r²SCAN", "starting_structure": "a calculated one from the Open Quantum Materials Database", "slab": {"atoms": 32, "thickness_A": 20.7, "surface_cell": {"a": 5.8, "b": 6.82, "gamma": 64.9}}}, "ground_state": {"method": "r²SCAN", "program": "dft", "energy_above_hull_meV_per_atom": 3, "magnetic_order": "none"}, "notes_on_the_results": {"notes": ["As cut, the slab has an electric field inside, from a polar cut or from charge that passes between its sides, and it wasn't relaxed. Another termination of this face needn't have one. Such a field tilts a slab's levels, and makes its energy depend on its thickness. So its figures are unreliable, and none is given as a value.", "The remaining notes are on the crystal's structure and ground state.", "At its size, the gap in r²SCAN is typically 20 to 40% too narrow, by our tests, and can be under half the real one."], "on_the_method": {"known_error": "None applies, since it gives no value."}}, "run_times": {"this_property": ["The learned potential PET-OMat, first guess at the structure, which DFT may not use (8 atoms): 10 s on 4 vCPUs (AMD EPYC).", "The learned potential PET-OMat, screening and relaxations of candidate slabs, 3 runs (at most 128 atoms): from 64 s (1 face) to 7.2 min (15 faces) on 16 vCPUs (AMD EPYC), summing to 9.4 min.", "r²SCAN single point, 35 runs: from 15 s (16 atoms, 105 k-points) to 5.1 min (64 atoms, 48 k-points, cell with vacuum) on 16 vCPUs, summing to 41 min.", "r²SCAN single point, 5 runs: from 17 s (8 atoms, 175 k-points) to 38 s (24 atoms, 9 k-points, cell with vacuum) on 4 vCPUs (AMD EPYC), summing to 2.5 min.", "r²SCAN relaxation in a fixed cell, 12 runs (cell with vacuum): from 35 s (24 atoms, 16 k-points, 5 steps) to 3.2 min (64 atoms, 12 k-points, 7 steps) on 16 vCPUs (AMD EPYC), summing to 16 min.", "r²SCAN single point with band energies, 6 runs (cell with vacuum): from 86 s (40 atoms, 25 k-points, bands at 20 k-points) to 3.4 min (64 atoms, 15 k-points, bands at 22 k-points) on 16 vCPUs (AMD EPYC), summing to 14 min.", "r²SCAN single point with band energies, 2 runs (8 atoms, bands at 1 k-point): 10 s (75 k-points) and 12 s (5×5×5 k-mesh) on 4 vCPUs (AMD EPYC).", "HSE06 single point with band energies (8 atoms, 75 k-points, bands at 3 k-points): 29 s on 16 vCPUs (Intel Xeon).", "HSE06 single point, 4 runs (cell with vacuum): from 6.9 min (24 atoms, 9 k-points) to 42 min (48 atoms, 6 k-points) on 16 vCPUs (AMD EPYC), summing to 96 min.", "HSE06 single point (48 atoms, 6 k-points, cell with vacuum): 32 min on 32 vCPUs (AMD EPYC).", "HSE06 single point, unfinished (48 atoms, 6 k-points, cell with vacuum): 5.0 h on 16 vCPUs (AMD EPYC).", "Together these used 144 vCPU-hours.", "These runs were for 8 cuts of its faces together."]}}